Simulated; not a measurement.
{"formula": "Pd3Zn2Si", "space_group": "Cmmm", "property": "Bader charges", "method": {"name": "r²SCAN, with Bader's analysis of the density", "program": "our DFT code", "known_error": "In our tests on over 100 crystals, our DFT code's and VASP's mean charges of an element differed by 0.01 e in the median, and by about 0.3 e at most, in perchlorates, where our DFT code's match a calculation with all the electrons."}, "notes": ["Sites are numbered by element in the order of the structure's list, and are given only where an element's atoms differ by 0.05 e or more.", "A Bader charge is not an oxidation state: in a salt it's usually smaller, and in an alloy it also counts how the atoms share the space.", "Our own script averages the atoms' charges, and gives any maximum of the density on a bond between two like atoms of a non-metal or metalloid to those atoms.", "Electrons between the atoms, as in an electride, count as an atom's unless the density has a maximum there."], "values": {"mean_charges_e": {"Pd": -0.55, "Zn": 0.48, "Si": 0.69}, "charges_of_unlike_sites_e": {"Zn1": 0.43, "Zn2": 0.58, "Zn3": 0.45}, "mean_basin_volumes_Å3": {"Pd": 16.4, "Zn": 11.5, "Si": 11.1}}, "structure": {"cell": {"a": 4.201, "b": 12.637, "c": 6.274}, "sites": [["Pd", "4k", 0, 0, 0.2563], ["Pd", "8n", 0, 0.3267, 0.2724], ["Zn", "2b", 0.5, 0, 0], ["Zn", "2c", 0.5, 0, 0.5], ["Zn", "4i", 0, 0.1665, 0], ["Si", "4j", 0, 0.1587, 0.5]], "relaxed_in": "r²SCAN", "starting_structure": "a calculated one from the Alexandria database"}, "ground_state": {"method": "r²SCAN", "program": "our DFT code", "energy_above_hull_meV_per_atom": 50, "magnetic_order": "none"}, "repeats": [{"of": "Bader's analysis", "report": ["The program critic2 divided VASP's r²SCAN density of our DFT code's structure among the atoms by Bader's method.", "Bader charges, in e, as each element's mean: Pd −0.56, Zn +0.48 and Si +0.73.", "Where an element's atoms differ, their charges by site are: Zn1 +0.42, Zn2 +0.59 and Zn3 +0.45."]}], "run_times": {"this_property": ["Our DFT code, r²SCAN single point with Bader charges (12 atoms, 540 k-points): 38 s on 4 vCPUs (AMD EPYC)."]}}